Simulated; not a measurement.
{"formula": "AgV4S8", "space_group": "Pm", "property": "band gap", "method": {"name": "HSE06, without phonons or spin–orbit coupling", "program": "dft", "known_error": "In our tests HSE06 left no gap in two magnets that are measured to have one of about 1 eV or more."}, "notes": ["The calculation keeps the crystal's symmetry, so it could miss a gap that needs orbitals or charges to order, or atoms to pair.", "The remaining notes are on the crystal's structure and ground state.", "Without a U, r²SCAN+rVV10 can turn an insulating sulfide or selenide with moments into a metal, as r²SCAN did GaV₄S₈ in our tests, though most such metals had no gap in HSE06 either.", "r²SCAN+rVV10 can give a metal moments that are too large, or that the real one lacks, and can choose the wrong order."], "values": {"band_gap_eV": 0.0}, "structure": {"cell": {"a": 5.556, "b": 3.195, "c": 13.135, "beta": 97.98}, "sites": [["Ag", "1a", 0, 0, 0], ["V", "1a", 0.0786, 0, 0.2584], ["V", "1a", 0.228, 0, 0.7065], ["V", "1b", 0.5659, 0.5, 0.2573], ["V", "1b", 0.7135, 0.5, 0.7061], ["S", "1a", 0.372, 0, 0.1425], ["S", "1a", 0.4447, 0, 0.3697], ["S", "1a", 0.8512, 0, 0.597], ["S", "1a", 0.9239, 0, 0.8168], ["S", "1b", 0.3481, 0.5, 0.5938], ["S", "1b", 0.4239, 0.5, 0.8217], ["S", "1b", 0.8667, 0.5, 0.1452], ["S", "1b", 0.9418, 0.5, 0.3677]], "relaxed_in": "r²SCAN+rVV10", "starting_structure": "a guess, made by putting other elements into another crystal's structure, and relaxing or resizing it with learned potentials"}, "ground_state": {"method": "r²SCAN+rVV10", "program": "dft", "energy_above_hull_meV_per_atom": 21, "band_gap_eV": 0.0, "magnetic_order": "antiferromagnetic"}, "notes_on_the_results": {"notes": ["The remaining notes are on the crystal's structure and ground state.", "Another structure of this formula, one from Alexandria in space group C2/m, lies 9 meV per atom below the crystal."]}, "run_times": {"this_property": ["HSE06 single point with band energies (26 atoms, 36 k-points, bands at 9 k-points, spin-polarised): 2.9 h on 32 vCPUs (AMD EPYC).", "PBEsol+U single point, 6 runs (26 atoms, 6 k-points, spin-polarised): 14 to 27 s each on 4 vCPUs (AMD EPYC), summing to 2.1 min.", "PBEsol+U search for the lowest filling of the orbitals (26 atoms, 6 k-points, spin-polarised, light settings): 88 s on 4 vCPUs (AMD EPYC).", "HSE06 single point with band energies (26 atoms, 36 k-points, bands at 9 k-points, spin-polarised): 98 s on 32 vCPUs (AMD EPYC).", "Together these used 95 vCPU-hours."]}}